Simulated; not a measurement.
{"formula": "K2RuBr4Cl2", "space_group": "C2/m", "property": "electric field gradients and quadrupole couplings", "method": {"name": "r²SCAN+rVV10", "program": "dft", "known_error": "In our tests on 74 crystals, none a known magnet or with a U, 83 quadrupole couplings lay typically 10% from the measured ones, but small ones can be far off, and in four salts with nearly degenerate d orbitals Fe's Mössbauer splittings were mostly 1.6 to 3 times too large."}, "notes": ["The gradients are for atoms at rest. Vzz is the tensor's principal value of largest size. A coupling is the size of eQVzz/h, for the isotope's tabulated quadrupole moment Q (Stone, IAEA, INDC(NDS)-0833, 2021).", "The gradients are those of the magnetic state, whose order, uneven filling of the orbitals or slight distortion can give a site a gradient or an asymmetry that the structure's symmetry forbids. Where it makes a site's atoms differ, the largest is given. An NQR line leaves out the hyperfine field of that order, which would split it.", "The remaining notes are on the crystal's structure and ground state.", "Without a U, the gap in r²SCAN+rVV10 of a compound with moments on an open d shell can be several times too narrow.", "r²SCAN+rVV10 can choose the wrong magnetic order, or give one to a crystal that really has none."], "caution": "Some of these results are doubtful; see the notes after them.", "values": {"sites": {"K": {"Vzz_1e21_V_per_m2": -0.47, "asymmetry": 0.88, "isotope": "39K", "quadrupole_coupling_size_MHz": 0.683, "highest_NQR_line_MHz": 0.382}, "Ru": {"Vzz_1e21_V_per_m2": 17.1, "asymmetry": 0.02, "isotope": "101Ru", "quadrupole_coupling_size_MHz": 191, "highest_NQR_line_MHz": 57.2}, "Br": {"Vzz_1e21_V_per_m2": 36.5, "asymmetry": 0.18, "isotope": "79Br", "quadrupole_coupling_size_MHz": 273, "highest_NQR_line_MHz": 137}, "Cl": {"Vzz_1e21_V_per_m2": 15.5, "asymmetry": 0.03, "Vzz_axis": "towards a neighbouring Ru", "isotope": "35Cl", "quadrupole_coupling_size_MHz": 30.7, "highest_NQR_line_MHz": 15.3}}}, "structure": {"cell": {"a": 11.782, "b": 7.32, "c": 7.449, "beta": 128.46}, "sites": [["K", "4i", 0.249, 0, 0.7232], ["Ru", "2a", 0, 0, 0], ["Br", "8j", 0.0272, 0.241, 0.79], ["Cl", "4i", 0.2466, 0, 0.2874]], "relaxed_in": "r²SCAN+rVV10", "starting_structure": "a calculated one from the Alexandria database"}, "ground_state": {"method": "r²SCAN+rVV10", "program": "dft", "energy_above_hull_meV_per_atom": 0, "magnetic_order": "antiferromagnetic"}, "notes_on_the_results": {"notes": ["By Löwdin's projections, Cl's p orbital along the axis of Vzz holds 1.62 electrons, and the two across it 1.89 each on average. These counts move charge from anions to cations, so they compare only between sites with like neighbours, and to about 0.03 electron. In our tests such counts followed large changes of a gradient, but not always those of about 10%.", "Where the asymmetry is near 1, Vzz's sign and axis say little.", "The remaining notes are on the crystal's structure and ground state.", "The ground state leaves out spin–orbit coupling, which is strong on Ru, and can change or remove the moments, and with them the order and any gap."]}, "run_times": {"this_property": ["r²SCAN+rVV10 single point with electric field gradients (18 atoms, 72 k-points, spin-polarised): 21 s on 16 vCPUs (Intel Xeon).", "r²SCAN+rVV10 single point (18 atoms, 72 k-points, spin-polarised): 41 s on 16 vCPUs (Intel Xeon).", "Together these used 17 vCPU-minutes."]}}